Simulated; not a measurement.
{"series": "Core levels of the products of the adsorption of trimethylsilyl compounds, Me3SiX, on bare monoclinic ZrO₂(-111)", "what_changes": "the group X", "about": "These values are gathered from the members' own records, and the series may have further members that aren't given here. A pair of members is compared in the methods that have both. The methods disagree on it if two put it in opposite orders, each by more than any stated margin, and it's otherwise too close to tell if one is within that margin. Signs are counted likewise. A percentage is null where the mean size is within the margin. Agreement between methods doesn't show that they're right.", "quantities": [{"quantity": "Si 2p3/2 binding energy from the clean face's vacuum level, in eV", "methods_and_checks": ["Plane-wave PAW DFT in VASP 6.6.1, as the difference of total energies with and without a core hole, corrected on a surface for the hole's periodic images. Each functional takes the same structure, which r²SCAN+rVV10 in our DFT code relaxed, mostly from a learned potential's proposal. Each element's binding energies are tied to one measured line, so the functionals' agreement on their size shows little, and it's their changes between members that test them. The runs have a frozen core, and on our test molecules r²SCAN's 2p shifts of Al, Si, P and S were on average 6 to 7% larger than all-electron PySCF's, by up to 0.6 eV, and some metals' were off by as large a share or more. A small shift whose initial- and final-state parts nearly cancel can be off by a larger one. A member with unlike atoms of an element gives the sort that its note names. Unless the quantity names an element, that atom can be of another element from one member to the next, as the one that binds comes first. Outside metals each face has its own zero, its vacuum level, so a change of binding energy between faces includes that of their potentials, and spectra wouldn't show it as it stands. Members can differ in their site and coverage, and their own records have the known errors."], "members": [{"member": "SiHMe3", "note": "2p3/2 of Si in C3H9Si, bonded to 3 C, and to O of the surface; its sort is unchecked against measurements", "r²SCAN": 105.99, "HSE06": 106.05, "PBEsol": 105.94}, {"member": "SiMe3F", "note": "2p3/2 of Si in C3H9Si, bonded to 3 C, and to O of the surface; its sort is unchecked against measurements", "r²SCAN": 105.94, "HSE06": 105.99, "PBEsol": 105.89}, {"member": "SiMe3Cl", "note": "2p3/2 of Si in C3H9Si, bonded to 3 C, and to O of the surface; its sort is unchecked against measurements", "r²SCAN": 105.87, "HSE06": 105.92, "PBEsol": 105.82}, {"member": "SiMe3(OH)", "note": "2p3/2 of Si in C3H9OSi, bonded to O and 3 C; its sort is unchecked against measurements", "r²SCAN": 105.41, "HSE06": 105.43, "PBEsol": 105.39}, {"member": "SiMe3(OMe)", "note": "2p3/2 of Si in C3H9Si, bonded to 3 C, and to O of the surface; its sort is unchecked against measurements", "r²SCAN": 106.01, "HSE06": 106.07, "PBEsol": 105.95}, {"member": "SiMe3(NHSiMe3)", "note": "2p3/2 of Si in C3H9Si, bonded to 3 C, and to O of the surface; its sort is unchecked against measurements", "r²SCAN": 105.84, "HSE06": 105.89, "PBEsol": 105.79}], "agreement": {"margin": 0.1, "all methods": {"on_each_member's_sign": {"agree": 6, "disagree": 0}, "on_each_pair's_order": {"agree": 9, "disagree": 0, "too_close_to_tell": 6}}, "HSE06 against r²SCAN": {"on_each_member's_sign": {"agree": 6, "disagree": 0}, "on_each_pair's_order": {"agree": 9, "disagree": 0, "too_close_to_tell": 6}, "mean_difference": 0.0483, "mean_absolute_difference_as_percent_of_the_mean_size": 0.0, "mean_absolute_difference_in_changes_between_members_as_percent_of_their_mean_size": 6.5}, "PBEsol against r²SCAN": {"on_each_member's_sign": {"agree": 6, "disagree": 0}, "on_each_pair's_order": {"agree": 9, "disagree": 0, "too_close_to_tell": 6}, "mean_difference": -0.0467, "mean_absolute_difference_as_percent_of_the_mean_size": 0.0, "mean_absolute_difference_in_changes_between_members_as_percent_of_their_mean_size": 5.7}}}, {"quantity": "shift of the named atom's line from the free molecule's, in eV", "methods_and_checks": ["Plane-wave PAW DFT in VASP 6.6.1, as the difference of total energies with and without a core hole, corrected on a surface for the hole's periodic images. Each functional takes the same structure, which r²SCAN+rVV10 in our DFT code relaxed, mostly from a learned potential's proposal. Each element's binding energies are tied to one measured line, so the functionals' agreement on their size shows little, and it's their changes between members that test them. The runs have a frozen core, and on our test molecules r²SCAN's 2p shifts of Al, Si, P and S were on average 6 to 7% larger than all-electron PySCF's, by up to 0.6 eV, and some metals' were off by as large a share or more. A small shift whose initial- and final-state parts nearly cancel can be off by a larger one. A member with unlike atoms of an element gives the sort that its note names. Unless the quantity names an element, that atom can be of another element from one member to the next, as the one that binds comes first. Outside metals each face has its own zero, its vacuum level, so a change of binding energy between faces includes that of their potentials, and spectra wouldn't show it as it stands. Members can differ in their site and coverage, and their own records have the known errors."], "members": [{"member": "SiHMe3", "note": "2p3/2 of Si in C3H9Si, bonded to 3 C, and to O of the surface; counted from free SiHMe3's Si bonded to H and 3 C; its sort is unchecked against measurements", "r²SCAN": 0.02, "HSE06": 0.06, "PBEsol": -0.05}, {"member": "SiMe3F", "note": "2p3/2 of Si in C3H9Si, bonded to 3 C, and to O of the surface; counted from free SiMe3F's Si bonded to F and 3 C; its sort is unchecked against measurements", "r²SCAN": -1.11, "HSE06": -1.1, "PBEsol": -1.12}, {"member": "SiMe3Cl", "note": "2p3/2 of Si in C3H9Si, bonded to 3 C, and to O of the surface; counted from free SiMe3Cl's Si bonded to 3 C and Cl; its sort is unchecked against measurements", "r²SCAN": -1.04, "HSE06": -1.02, "PBEsol": -1.07}, {"member": "SiMe3(OH)", "note": "2p3/2 of Si in C3H9OSi, bonded to O and 3 C; counted from free SiMe3(OH)'s Si bonded to O and 3 C; its sort is unchecked against measurements", "r²SCAN": -1.06, "HSE06": -1.07, "PBEsol": -1.07}, {"member": "SiMe3(OMe)", "note": "2p3/2 of Si in C3H9Si, bonded to 3 C, and to O of the surface; counted from free SiMe3(OMe)'s Si bonded to O and 3 C; its sort is unchecked against measurements", "r²SCAN": -0.3, "HSE06": -0.27, "PBEsol": -0.35}, {"member": "SiMe3(NHSiMe3)", "note": "2p3/2 of Si in C3H9Si, bonded to 3 C, and to O of the surface; counted from free SiMe3(NHSiMe3)'s Si bonded to N and 3 C; its sort is unchecked against measurements", "r²SCAN": -0.06, "HSE06": -0.02, "PBEsol": -0.1}], "agreement": {"margin": 0.1, "all methods": {"on_each_member's_sign": {"agree": 4, "disagree": 0, "too_close_to_tell": 2}, "on_each_pair's_order": {"agree": 11, "disagree": 0, "too_close_to_tell": 4}}, "HSE06 against r²SCAN": {"on_each_member's_sign": {"agree": 4, "disagree": 0, "too_close_to_tell": 2}, "on_each_pair's_order": {"agree": 11, "disagree": 0, "too_close_to_tell": 4}, "mean_difference": 0.0217, "mean_absolute_difference_as_percent_of_the_mean_size": 4.2, "mean_absolute_difference_in_changes_between_members_as_percent_of_their_mean_size": 3.7}, "PBEsol against r²SCAN": {"on_each_member's_sign": {"agree": 4, "disagree": 0, "too_close_to_tell": 2}, "on_each_pair's_order": {"agree": 11, "disagree": 0, "too_close_to_tell": 4}, "mean_difference": -0.035, "mean_absolute_difference_as_percent_of_the_mean_size": 5.8, "mean_absolute_difference_in_changes_between_members_as_percent_of_their_mean_size": 4.6}}}, {"quantity": "C 1s binding energy from the clean face's vacuum level, in eV", "methods_and_checks": ["Plane-wave PAW DFT in VASP 6.6.1, as the difference of total energies with and without a core hole, corrected on a surface for the hole's periodic images. Each functional takes the same structure, which r²SCAN+rVV10 in our DFT code relaxed, mostly from a learned potential's proposal. Each element's binding energies are tied to one measured line, so the functionals' agreement on their size shows little, and it's their changes between members that test them. The runs have a frozen core, and on our test molecules r²SCAN's 2p shifts of Al, Si, P and S were on average 6 to 7% larger than all-electron PySCF's, by up to 0.6 eV, and some metals' were off by as large a share or more. A small shift whose initial- and final-state parts nearly cancel can be off by a larger one. A member with unlike atoms of an element gives the sort that its note names. Unless the quantity names an element, that atom can be of another element from one member to the next, as the one that binds comes first. Outside metals each face has its own zero, its vacuum level, so a change of binding energy between faces includes that of their potentials, and spectra wouldn't show it as it stands. Members can differ in their site and coverage, and their own records have the known errors."], "members": [{"member": "SiHMe3", "note": "1s of C in C3H9Si, bonded to 3 H and Si; its sort is unchecked against measurements", "r²SCAN": 289.23, "HSE06": 289.29, "PBEsol": 289.24}, {"member": "SiMe3F", "note": "1s of C in C3H9Si, bonded to 3 H and Si; its sort is unchecked against measurements", "r²SCAN": 289.19, "HSE06": 289.24, "PBEsol": 289.2}, {"member": "SiMe3Cl", "note": "1s of C in C3H9Si, bonded to 3 H and Si; its sort is unchecked against measurements", "r²SCAN": 289.38, "HSE06": 289.43, "PBEsol": 289.39}, {"member": "SiMe3(OH)", "note": "1s of C in C3H9OSi, bonded to 3 H and Si; its sort is unchecked against measurements", "r²SCAN": 289.17, "HSE06": 289.2, "PBEsol": 289.22}, {"member": "SiMe3(OMe)", "note": "1s of C in CH3O, bonded to 3 H and O; its sort is unchecked against measurements", "r²SCAN": 291.09, "HSE06": 291.11, "PBEsol": 291.02}, {"member": "SiMe3(NHSiMe3)", "note": "1s of C in C3H10NSi, bonded to 3 H and Si; its sort is unchecked against measurements", "r²SCAN": 289.11, "HSE06": 289.15, "PBEsol": 289.15}], "agreement": {"margin": 0.1, "all methods": {"on_each_member's_sign": {"agree": 6, "disagree": 0}, "on_each_pair's_order": {"agree": 9, "disagree": 0, "too_close_to_tell": 6}}, "HSE06 against r²SCAN": {"on_each_member's_sign": {"agree": 6, "disagree": 0}, "on_each_pair's_order": {"agree": 10, "disagree": 0, "too_close_to_tell": 5}, "mean_difference": 0.0417, "mean_absolute_difference_as_percent_of_the_mean_size": 0.0, "mean_absolute_difference_in_changes_between_members_as_percent_of_their_mean_size": 2.6}, "PBEsol against r²SCAN": {"on_each_member's_sign": {"agree": 6, "disagree": 0}, "on_each_pair's_order": {"agree": 9, "disagree": 0, "too_close_to_tell": 6}, "mean_difference": 0.00833, "mean_absolute_difference_as_percent_of_the_mean_size": 0.0, "mean_absolute_difference_in_changes_between_members_as_percent_of_their_mean_size": 6.5}}}, {"quantity": "shift from the substrate's own line, of a surface atom that the species has changed, in eV", "methods_and_checks": ["Plane-wave PAW DFT in VASP 6.6.1, as the difference of total energies with and without a core hole, corrected on a surface for the hole's periodic images. Each functional takes the same structure, which r²SCAN+rVV10 in our DFT code relaxed, mostly from a learned potential's proposal. Each element's binding energies are tied to one measured line, so the functionals' agreement on their size shows little, and it's their changes between members that test them. The runs have a frozen core, and on our test molecules r²SCAN's 2p shifts of Al, Si, P and S were on average 6 to 7% larger than all-electron PySCF's, by up to 0.6 eV, and some metals' were off by as large a share or more. A small shift whose initial- and final-state parts nearly cancel can be off by a larger one. A member with unlike atoms of an element gives the sort that its note names. Unless the quantity names an element, that atom can be of another element from one member to the next, as the one that binds comes first. Outside metals each face has its own zero, its vacuum level, so a change of binding energy between faces includes that of their potentials, and spectra wouldn't show it as it stands. Members can differ in their site and coverage, and their own records have the known errors."], "members": [{"member": "SiHMe3", "note": "1s of surface O bonded to 2 Zr, and to Si of the species; its sort is unchecked against measurements", "r²SCAN": 0.91, "HSE06": 0.9, "PBEsol": 0.81}, {"member": "SiMe3F", "note": "3d5/2 of surface Zr bonded to 6 O, and to F of the species; its sort is unchecked against measurements", "r²SCAN": 0.12, "HSE06": 0.13, "PBEsol": 0.11}, {"member": "SiMe3Cl", "note": "3d5/2 of surface Zr bonded to 6 O, and to Cl of the species; its sort is unchecked against measurements", "r²SCAN": -0.04, "HSE06": -0.05, "PBEsol": -0.05}, {"member": "SiMe3(OH)", "note": "3d5/2 of surface Zr bonded to 6 O, and to O of the species; its sort is unchecked against measurements", "r²SCAN": -0.23, "HSE06": -0.24, "PBEsol": -0.24}, {"member": "SiMe3(OMe)", "note": "3d5/2 of surface Zr bonded to 6 O, and to O of the species; its sort is unchecked against measurements", "r²SCAN": 0.02, "HSE06": 0.02, "PBEsol": 0.01}, {"member": "SiMe3(NHSiMe3)", "note": "3d5/2 of surface Zr bonded to 6 O, and to N of the species; its sort is unchecked against measurements", "r²SCAN": -0.05, "HSE06": -0.06, "PBEsol": -0.06}], "agreement": {"margin": 0.1, "all methods": {"on_each_member's_sign": {"agree": 3, "disagree": 0, "too_close_to_tell": 3}, "on_each_pair's_order": {"agree": 11, "disagree": 0, "too_close_to_tell": 4}}, "HSE06 against r²SCAN": {"on_each_member's_sign": {"agree": 3, "disagree": 0, "too_close_to_tell": 3}, "on_each_pair's_order": {"agree": 11, "disagree": 0, "too_close_to_tell": 4}, "mean_difference": -0.005, "mean_absolute_difference_as_percent_of_the_mean_size": 3.6, "mean_absolute_difference_in_changes_between_members_as_percent_of_their_mean_size": 2.1}, "PBEsol against r²SCAN": {"on_each_member's_sign": {"agree": 3, "disagree": 0, "too_close_to_tell": 3}, "on_each_pair's_order": {"agree": 11, "disagree": 0, "too_close_to_tell": 4}, "mean_difference": -0.025, "mean_absolute_difference_as_percent_of_the_mean_size": 10.9, "mean_absolute_difference_in_changes_between_members_as_percent_of_their_mean_size": 7.2}}}, {"quantity": "O 1s binding energy from the clean face's vacuum level, in eV", "methods_and_checks": ["Plane-wave PAW DFT in VASP 6.6.1, as the difference of total energies with and without a core hole, corrected on a surface for the hole's periodic images. Each functional takes the same structure, which r²SCAN+rVV10 in our DFT code relaxed, mostly from a learned potential's proposal. Each element's binding energies are tied to one measured line, so the functionals' agreement on their size shows little, and it's their changes between members that test them. The runs have a frozen core, and on our test molecules r²SCAN's 2p shifts of Al, Si, P and S were on average 6 to 7% larger than all-electron PySCF's, by up to 0.6 eV, and some metals' were off by as large a share or more. A small shift whose initial- and final-state parts nearly cancel can be off by a larger one. A member with unlike atoms of an element gives the sort that its note names. Unless the quantity names an element, that atom can be of another element from one member to the next, as the one that binds comes first. Outside metals each face has its own zero, its vacuum level, so a change of binding energy between faces includes that of their potentials, and spectra wouldn't show it as it stands. Members can differ in their site and coverage, and their own records have the known errors."], "members": [{"member": "SiMe3(OH)", "note": "1s of O in C3H9OSi, bonded to Si, and to Zr of the surface; its sort is unchecked against measurements", "r²SCAN": 535.15, "HSE06": 535.09, "PBEsol": 535.27}, {"member": "SiMe3(OMe)", "note": "1s of O in CH3O, bonded to C, and to 2 Zr of the surface; its sort is unchecked against measurements", "r²SCAN": 535.97, "HSE06": 535.96, "PBEsol": 536.13}], "agreement": {"margin": 0.1, "all methods": {"on_each_member's_sign": {"agree": 2, "disagree": 0}, "on_each_pair's_order": {"agree": 1, "disagree": 0}}, "HSE06 against r²SCAN": {"on_each_member's_sign": {"agree": 2, "disagree": 0}, "on_each_pair's_order": {"agree": 1, "disagree": 0}, "mean_difference": -0.035, "mean_absolute_difference_as_percent_of_the_mean_size": 0.0, "mean_absolute_difference_in_changes_between_members_as_percent_of_their_mean_size": 6.1}, "PBEsol against r²SCAN": {"on_each_member's_sign": {"agree": 2, "disagree": 0}, "on_each_pair's_order": {"agree": 1, "disagree": 0}, "mean_difference": 0.14, "mean_absolute_difference_as_percent_of_the_mean_size": 0.0, "mean_absolute_difference_in_changes_between_members_as_percent_of_their_mean_size": 4.9}}}]}